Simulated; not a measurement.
{"material": "amorphous Nb₀.₆Hf₀.₄O₁.₉₇N₀.₂₂ on GaN", "family": "amorphous insulators on GaN and silicon carbide", "design": {"channel": "GaN", "host": "Nb", "guest": "Hf", "share": 0.4, "nitrogen": 0.1}, "what": "one periodic stack of amorphous Nb₀.₆Hf₀.₄O₁.₉₇N₀.₂₂ and GaN(0001), with two interfaces", "formula": "Ga120Hf13Nb20H18N128O73", "method": "Quenched from the melt with the learned potential PET-MAD, and partly relaxed in r²SCAN with the channel's inner planes held. The barriers use this stack's line-up, HSE06 edges for the channel, and dielectric-dependent PBE0 edges for the vibrating glass. The channel is two mirrored halves, whose backs are capped with hydrogen and face each other across a gap.", "check_against_measurements": {"summary": "Barriers for holes were compared with 18 photoemission values from three groups, mostly of simple oxides on GaN. A change of insulator within one group's values was 0.63 eV off, against 1.03 eV for predicting no change, but among the metal oxides alone it was hardly better than predicting no change. Barriers for electrons failed the same check (1.6 eV off, no better than no change), and oxynitrides, the interface's own dipole and the other properties are unchecked.", "properties": {"barrier for holes": {"bar": "missed, with an error in a change of 0.63 eV, where 0.5 was allowed and predicting no change gives 1.03", "least_change_taken_as_resolved": "0.65 eV"}}, "failed": {"barrier for electrons": "an error in a change of 1.63 eV, against a bar of 0.50 and 1.60 for predicting no change"}}, "known_limit": "Against 12 measured cases on GaN and SiC, ten of this method's conduction edges were within about 0.8 eV, as often high as low. MgO's was about 3 eV too low, and that of an oxide of Al and Ti 1.5 eV too high. So a change in the barrier for electrons between insulators was no better than predicting none.", "caveats": ["By our own rule, a cell is partly crystallised if its cations' strongest Bragg peak is over half a perfect crystal's. Glassy ones have 0.15 to 0.4 of it, and some lie between.", "The hybrid's gaps of these glasses can miss those of real films by about 2 eV either way. Silica's is 9.9 eV against a measured 8.9 (Afanas'ev and Stesmans, 2000), and MgO's barriers on GaN are 2.3 eV for holes and 0.1 for electrons, against a measured 1.2 and 2.8 (Supardan and colleagues, 2019)."], "quench_ps": 13.8, "partly_crystallised": false, "strongest_bragg_peak_of_the_cations": 0.207, "barriers_ev": {"electrons": 0.785, "holes": 0.371}, "r2scan_gap_at_one_k_point_ev": 2.274, "largest_force_left_ev_angstrom": 0.16, "structure_from_learned_potential": {"lattice_angstrom": [[9.567, 5.524, 0.0], [-9.567, 5.524, 0.0], [0.0, 0.0, 47.054]], "sites_fractional": [["Ga", 0.0005, 0.5028, 0.5988], ["Ga", 0.1677, 0.8344, 0.5978], ["Ga", 0.9992, 0.002, 0.595], ["Ga", 0.1642, 0.334, 0.596], ["Ga", 0.3298, 0.6669, 0.5962], ["Ga", 0.3307, 0.1662, 0.5963], ["Ga", 0.4974, 0.5001, 0.5946], ["Ga", 0.6628, 0.8363, 0.595], ["Ga", 0.4989, 0.0053, 0.5961], ["Ga", 0.6679, 0.3318, 0.5957], ["Ga", 0.833, 0.6686, 0.5969], ["Ga", 0.8351, 0.1685, 0.5945], ["N", 0.1651, 0.6675, 0.5832], ["N", 0.3293, 0.0006, 0.5821], ["N", 0.1659, 0.1692, 0.5823], ["N", 0.3321, 0.5008, 0.5828], ["N", 0.4955, 0.8346, 0.5833], ["N", 0.4992, 0.3332, 0.5832], ["N", 0.6642, 0.6675, 0.5827], ["N", 0.8313, 0.0002, 0.5816], ["N", 0.6685, 0.1683, 0.582], ["N", 0.8345, 0.5026, 0.5834], ["N", 0.0003, 0.8332, 0.5832], ["N", 0.0016, 0.3384, 0.5823], ["Ga", 0.1659, 0.6666, 0.5416], ["Ga", 0.3322, 0.9996, 0.5412], ["Ga", 0.1668, 0.1672, 0.5409], ["Ga", 0.3328, 0.5, 0.541], ["Ga", 0.4991, 0.8336, 0.5412], ["Ga", 0.4998, 0.3327, 0.5411], ["Ga", 0.6669, 0.6669, 0.5409], ["Ga", 0.8333, 0.0003, 0.5405], ["Ga", 0.6669, 0.1668, 0.5408], ["Ga", 0.8344, 0.5006, 0.5416], ["Ga", 0.0006, 0.833, 0.5415], ["Ga", 0.0006, 0.3348, 0.5411], ["N", 0.0, 0.5, 0.5275], ["N", 0.1667, 0.8333, 0.5275], ["N", 0.0, 0.0, 0.5275], ["N", 0.1667, 0.3333, 0.5275], ["N", 0.3333, 0.6667, 0.5275], ["N", 0.3333, 0.1667, 0.5275], ["N", 0.5, 0.5, 0.5275], ["N", 0.6667, 0.8333, 0.5275], ["N", 0.5, 0.0, 0.5275], ["N", 0.6667, 0.3333, 0.5275], ["N", 0.8333, 0.6667, 0.5275], ["N", 0.8333, 0.1667, 0.5275], ["Ga", 0.0, 0.5, 0.4859], ["Ga", 0.1667, 0.8333, 0.4859], ["Ga", 0.0, 0.0, 0.4859], ["Ga", 0.1667, 0.3333, 0.4859], ["Ga", 0.3333, 0.6667, 0.4859], ["Ga", 0.3333, 0.1667, 0.4859], ["Ga", 0.5, 0.5, 0.4859], ["Ga", 0.6667, 0.8333, 0.4859], ["Ga", 0.5, 0.0, 0.4859], ["Ga", 0.6667, 0.3333, 0.4859], ["Ga", 0.8333, 0.6667, 0.4859], ["Ga", 0.8333, 0.1667, 0.4859], ["N", 0.1667, 0.6667, 0.4723], ["N", 0.3333, 1.0, 0.4723], ["N", 0.1667, 0.1667, 0.4723], ["N", 0.3333, 0.5, 0.4723], ["N", 0.5, 0.8333, 0.4723], ["N", 0.5, 0.3333, 0.4723], ["N", 0.6667, 0.6667, 0.4723], ["N", 0.8333, 1.0, 0.4723], ["N", 0.6667, 0.1667, 0.4723], ["N", 0.8333, 0.5, 0.4723], ["N", 0.0, 0.8333, 0.4723], ["N", 1.0, 0.3333, 0.4723], ["Ga", 0.1667, 0.6667, 0.4307], ["Ga", 0.3333, 1.0, 0.4307], ["Ga", 0.1667, 0.1667, 0.4307], ["Ga", 0.3333, 0.5, 0.4307], ["Ga", 0.5, 0.8333, 0.4307], ["Ga", 0.5, 0.3333, 0.4307], ["Ga", 0.6667, 0.6667, 0.4307], ["Ga", 0.8333, 1.0, 0.4307], ["Ga", 0.6667, 0.1667, 0.4307], ["Ga", 0.8333, 0.5, 0.4307], ["Ga", 0.0, 0.8333, 0.4307], ["Ga", 1.0, 0.3333, 0.4307], ["N", 0.0, 0.5, 0.4171], ["N", 0.1667, 0.8333, 0.4171], ["N", 0.0, 0.0, 0.4171], ["N", 0.1667, 0.3333, 0.4171], ["N", 0.3333, 0.6667, 0.4171], ["N", 0.3333, 0.1667, 0.4171], ["N", 0.5, 0.5, 0.4171], ["N", 0.6667, 0.8333, 0.4171], ["N", 0.5, 0.0, 0.4171], ["N", 0.6667, 0.3333, 0.4171], ["N", 0.8333, 0.6667, 0.4171], ["N", 0.8333, 0.1667, 0.4171], ["Ga", 0.0, 0.5, 0.3755], ["Ga", 0.1667, 0.8333, 0.3755], ["Ga", 0.0, 0.0, 0.3755], ["Ga", 0.1667, 0.3333, 0.3755], ["Ga", 0.3333, 0.6667, 0.3755], ["Ga", 0.3333, 0.1667, 0.3755], ["Ga", 0.5, 0.5, 0.3755], ["Ga", 0.6667, 0.8333, 0.3755], ["Ga", 0.5, 0.0, 0.3755], ["Ga", 0.6667, 0.3333, 0.3755], ["Ga", 0.8333, 0.6667, 0.3755], ["Ga", 0.8333, 0.1667, 0.3755], ["N", 0.1667, 0.6667, 0.3619], ["N", 0.3333, 1.0, 0.3619], ["N", 0.1667, 0.1667, 0.3619], ["N", 0.3333, 0.5, 0.3619], ["N", 0.5, 0.8333, 0.3619], ["N", 0.5, 0.3333, 0.3619], ["N", 0.6667, 0.6667, 0.3619], ["N", 0.8333, 1.0, 0.3619], ["N", 0.6667, 0.1667, 0.3619], ["N", 0.8333, 0.5, 0.3619], ["N", 0.0, 0.8333, 0.3619], ["N", 1.0, 0.3333, 0.3619], ["H", 0.3333, 1.0, 0.3402], ["H", 0.1667, 0.1667, 0.3402], ["H", 0.3333, 0.5, 0.3402], ["H", 0.5, 0.8333, 0.3402], ["H", 0.6667, 0.6667, 0.3402], ["H", 0.6667, 0.1667, 0.3402], ["H", 0.8333, 0.5, 0.3402], ["H", 0.0, 0.8333, 0.3402], ["H", 1.0, 0.3333, 0.3402], ["Ga", 0.9972, 0.4982, 0.9999], ["Ga", 0.1693, 0.8418, 0.9969], ["Ga", 0.0051, 0.0079, 0.0006], ["Ga", 0.1659, 0.3368, 0.9999], ["Ga", 0.3359, 0.6719, 0.0019], ["Ga", 0.3374, 0.1706, 0.0033], ["Ga", 0.4944, 0.4986, 0.0002], ["Ga", 0.6689, 0.8345, 0.0005], ["Ga", 0.5032, 0.0032, 0.9994], ["Ga", 0.666, 0.3366, 0.0001], ["Ga", 0.8363, 0.6669, 0.9998], ["Ga", 0.8332, 0.1676, 0.0036], ["N", 0.1649, 0.6712, 0.0113], ["N", 0.3358, 0.9996, 0.0136], ["N", 0.1703, 0.1745, 0.0146], ["N", 0.331, 0.5026, 0.0142], ["N", 0.5032, 0.8371, 0.014], ["N", 0.503, 0.3388, 0.015], ["N", 0.6664, 0.6651, 0.0122], ["N", 0.8355, 0.9995, 0.0144], ["N", 0.6659, 0.1702, 0.0139], ["N", 0.8337, 0.5006, 0.0143], ["N", 0.0019, 0.8374, 0.0125], ["N", 0.0016, 0.3359, 0.0146], ["Ga", 0.1659, 0.6677, 0.0544], ["Ga", 0.3335, 0.9988, 0.0551], ["Ga", 0.1669, 0.1681, 0.0557], ["Ga", 0.333, 0.4997, 0.0555], ["Ga", 0.5009, 0.8344, 0.0554], ["Ga", 0.5011, 0.3346, 0.0558], ["Ga", 0.6667, 0.6661, 0.0546], ["Ga", 0.8338, 0.9993, 0.0557], ["Ga", 0.6657, 0.1672, 0.0554], ["Ga", 0.8332, 0.4997, 0.0553], ["Ga", 0.0008, 0.8339, 0.0545], ["Ga", 0.0012, 0.3344, 0.0557], ["N", 0.0, 0.5, 0.0688], ["N", 0.1667, 0.8333, 0.0688], ["N", 0.0, 0.0, 0.0688], ["N", 0.1667, 0.3333, 0.0688], ["N", 0.3333, 0.6667, 0.0688], ["N", 0.3333, 0.1667, 0.0688], ["N", 0.5, 0.5, 0.0688], ["N", 0.6667, 0.8333, 0.0688], ["N", 0.5, 0.0, 0.0688], ["N", 0.6667, 0.3333, 0.0688], ["N", 0.8333, 0.6667, 0.0688], ["N", 0.8333, 0.1667, 0.0688], ["Ga", 0.0, 0.5, 0.1104], ["Ga", 0.1667, 0.8333, 0.1104], ["Ga", 0.0, 0.0, 0.1104], ["Ga", 0.1667, 0.3333, 0.1104], ["Ga", 0.3333, 0.6667, 0.1104], ["Ga", 0.3333, 0.1667, 0.1104], ["Ga", 0.5, 0.5, 0.1104], ["Ga", 0.6667, 0.8333, 0.1104], ["Ga", 0.5, 0.0, 0.1104], ["Ga", 0.6667, 0.3333, 0.1104], ["Ga", 0.8333, 0.6667, 0.1104], ["Ga", 0.8333, 0.1667, 0.1104], ["N", 0.1667, 0.6667, 0.124], ["N", 0.3333, 1.0, 0.124], ["N", 0.1667, 0.1667, 0.124], ["N", 0.3333, 0.5, 0.124], ["N", 0.5, 0.8333, 0.124], ["N", 0.5, 0.3333, 0.124], ["N", 0.6667, 0.6667, 0.124], ["N", 0.8333, 1.0, 0.124], ["N", 0.6667, 0.1667, 0.124], ["N", 0.8333, 0.5, 0.124], ["N", 0.0, 0.8333, 0.124], ["N", 1.0, 0.3333, 0.124], ["Ga", 0.1667, 0.6667, 0.1656], ["Ga", 0.3333, 1.0, 0.1656], ["Ga", 0.1667, 0.1667, 0.1656], ["Ga", 0.3333, 0.5, 0.1656], ["Ga", 0.5, 0.8333, 0.1656], ["Ga", 0.5, 0.3333, 0.1656], ["Ga", 0.6667, 0.6667, 0.1656], ["Ga", 0.8333, 1.0, 0.1656], ["Ga", 0.6667, 0.1667, 0.1656], ["Ga", 0.8333, 0.5, 0.1656], ["Ga", 0.0, 0.8333, 0.1656], ["Ga", 1.0, 0.3333, 0.1656], ["N", 0.0, 0.5, 0.1792], ["N", 0.1667, 0.8333, 0.1792], ["N", 0.0, 0.0, 0.1792], ["N", 0.1667, 0.3333, 0.1792], ["N", 0.3333, 0.6667, 0.1792], ["N", 0.3333, 0.1667, 0.1792], ["N", 0.5, 0.5, 0.1792], ["N", 0.6667, 0.8333, 0.1792], ["N", 0.5, 0.0, 0.1792], ["N", 0.6667, 0.3333, 0.1792], ["N", 0.8333, 0.6667, 0.1792], ["N", 0.8333, 0.1667, 0.1792], ["Ga", 0.0, 0.5, 0.2208], ["Ga", 0.1667, 0.8333, 0.2208], ["Ga", 0.0, 0.0, 0.2208], ["Ga", 0.1667, 0.3333, 0.2208], ["Ga", 0.3333, 0.6667, 0.2208], ["Ga", 0.3333, 0.1667, 0.2208], ["Ga", 0.5, 0.5, 0.2208], ["Ga", 0.6667, 0.8333, 0.2208], ["Ga", 0.5, 0.0, 0.2208], ["Ga", 0.6667, 0.3333, 0.2208], ["Ga", 0.8333, 0.6667, 0.2208], ["Ga", 0.8333, 0.1667, 0.2208], ["N", 0.1667, 0.6667, 0.2344], ["N", 0.3333, 1.0, 0.2344], ["N", 0.1667, 0.1667, 0.2344], ["N", 0.3333, 0.5, 0.2344], ["N", 0.5, 0.8333, 0.2344], ["N", 0.5, 0.3333, 0.2344], ["N", 0.6667, 0.6667, 0.2344], ["N", 0.8333, 1.0, 0.2344], ["N", 0.6667, 0.1667, 0.2344], ["N", 0.8333, 0.5, 0.2344], ["N", 0.0, 0.8333, 0.2344], ["N", 1.0, 0.3333, 0.2344], ["H", 0.3333, 1.0, 0.2561], ["H", 0.1667, 0.1667, 0.2561], ["H", 0.3333, 0.5, 0.2561], ["H", 0.5, 0.8333, 0.2561], ["H", 0.6667, 0.6667, 0.2561], ["H", 0.6667, 0.1667, 0.2561], ["H", 0.8333, 0.5, 0.2561], ["H", 0.0, 0.8333, 0.2561], ["H", 1.0, 0.3333, 0.2561], ["O", 0.2001, 0.818, 0.8683], ["Nb", 0.9953, 0.4412, 0.8113], ["Nb", 0.6672, 0.1724, 0.7026], ["O", 0.9732, 0.316, 0.7774], ["Nb", 0.9063, 0.0066, 0.8955], ["O", 0.4391, 0.8139, 0.7485], ["O", 0.1504, 0.3657, 0.9593], ["O", 0.6713, 0.8475, 0.6347], ["O", 0.4882, 0.4947, 0.637], ["O", 0.2314, 0.8269, 0.7659], ["O", 0.5332, 0.0008, 0.9604], ["O", 0.1506, 0.9457, 0.8102], ["O", 0.8414, 0.2153, 0.822], ["O", 0.8412, 0.337, 0.9169], ["N", 0.8064, 0.6746, 0.638], ["O", 0.4558, 0.6404, 0.6878], ["Nb", 0.6683, 0.6406, 0.8246], ["N", 0.9439, 0.0461, 0.8579], ["Nb", 0.9421, 0.2722, 0.9355], ["O", 0.0823, 0.9469, 0.7402], ["O", 0.73, 0.8357, 0.8953], ["O", 0.4037, 0.5543, 0.7974], ["O", 0.1747, 0.0142, 0.6832], ["Nb", 0.7623, 0.5409, 0.8756], ["Nb", 0.3444, 0.5126, 0.6602], ["O", 0.0256, 0.7188, 0.688], ["O", 0.7281, 0.3878, 0.8601], ["Hf", 0.1696, 0.0693, 0.7741], ["Hf", 0.447, 0.9628, 0.7753], ["O", 0.9607, 0.4572, 0.9611], ["O", 0.2241, 0.4926, 0.7444], ["Hf", 0.4815, 0.3385, 0.9379], ["O", 0.4011, 0.133, 0.836], ["O", 0.7766, 0.0728, 0.9154], ["Nb", 0.9711, 0.1517, 0.8247], ["O", 0.8601, 0.6435, 0.9615], ["Hf", 0.3672, 0.6817, 0.8217], ["O", 0.6707, 0.0011, 0.7757], ["Nb", 0.2942, 0.5249, 0.938], ["O", 0.3073, 0.1571, 0.6358], ["Hf", 0.2265, 0.3971, 0.7829], ["N", 0.7027, 0.2203, 0.7405], ["O", 0.124, 0.3366, 0.8238], ["O", 0.6744, 0.8399, 0.9611], ["Nb", 0.6601, 0.4929, 0.6531], ["O", 0.8413, 0.1568, 0.9651], ["Nb", 0.1143, 0.6316, 0.8821], ["O", 0.8622, 0.8823, 0.6906], ["Nb", 0.8402, 0.5033, 0.9367], ["O", 0.0288, 0.2079, 0.6868], ["O", 0.6004, 0.5689, 0.8701], ["Nb", 0.7599, 0.1878, 0.7767], ["O", 0.2259, 0.6892, 0.7126], ["O", 0.2978, 0.2627, 0.7951], ["O", 0.169, 0.3348, 0.6365], ["O", 0.669, 0.4664, 0.9149], ["Hf", 0.4474, 0.8006, 0.7071], ["O", 0.862, 0.4807, 0.7984], ["N", 0.172, 0.574, 0.7962], ["O", 0.4412, 0.4638, 0.9617], ["Nb", 0.2801, 0.9484, 0.8346], ["Hf", 0.5245, 0.693, 0.8817], ["O", 0.5995, 0.1711, 0.7956], ["Hf", 0.4895, 0.2766, 0.7972], ["O", 0.3184, 0.6352, 0.6362], ["O", 0.3242, 0.1864, 0.9153], ["O", 0.9967, 0.0659, 0.7938], ["O", 0.417, 0.5284, 0.9106], ["Nb", 0.8254, 0.8523, 0.6512], ["O", 0.7588, 0.687, 0.7894], ["O", 0.9851, 0.5783, 0.7494], ["O", 0.8668, 0.1941, 0.6331], ["Nb", 0.9798, 0.8292, 0.7108], ["O", 0.6545, 0.3555, 0.9609], ["O", 0.0305, 0.2078, 0.911], ["O", 0.1863, 0.8903, 0.9578], ["O", 0.3687, 0.097, 0.7708], ["O", 0.8385, 0.3073, 0.6848], ["Hf", 0.1578, 0.6797, 0.6671], ["O", 0.1752, 0.2363, 0.7486], ["O", 0.1694, 0.5492, 0.9134], ["O", 0.4975, 0.1506, 0.6899], ["Hf", 0.3552, 0.0227, 0.6601], ["O", 0.3296, 0.6479, 0.8629], ["Hf", 0.1487, 0.1478, 0.6608], ["O", 0.669, 0.4824, 0.6895], ["O", 0.0334, 0.5148, 0.8518], ["O", 0.039, 0.9559, 0.9092], ["O", 0.6085, 0.4033, 0.766], ["O", 0.8325, 0.6786, 0.8445], ["Nb", 0.1808, 0.037, 0.9388], ["O", 0.3054, 0.3441, 0.6849], ["O", 0.4951, 0.0458, 0.6327], ["O", 0.6255, 0.986, 0.7019], ["Nb", 0.9776, 0.3354, 0.6577], ["O", 0.1907, 0.832, 0.6371], ["N", 0.0156, 0.5051, 0.6395], ["Nb", 0.1729, 0.6523, 0.752], ["O", 0.672, 0.3512, 0.6351], ["O", 0.1681, 0.4833, 0.6809], ["Hf", 0.7951, 0.561, 0.7649], ["O", 0.3558, 0.6713, 0.9625], ["O", 0.4871, 0.8124, 0.9111], ["Hf", 0.1735, 0.3392, 0.7146], ["O", 0.3546, 0.1763, 0.965], ["N", 0.3859, 0.8766, 0.8149], ["O", 0.3568, 0.8524, 0.6763], ["N", 0.9871, 0.9989, 0.6353], ["O", 0.5705, 0.4531, 0.8212], ["N", 0.9459, 0.6083, 0.9011], ["Nb", 0.6202, 0.9342, 0.9364], ["O", 0.5734, 0.7439, 0.8371], ["O", 0.8369, 0.695, 0.7318], ["O", 0.0592, 0.0567, 0.9628]]}, "structure_after_r2scan": {"lattice_angstrom": [[9.567, 5.524, 0.0], [-9.567, 5.524, 0.0], [0.0, 0.0, 47.054]], "sites_fractional": [["Ga", 0.0005, 0.4985, 0.599], ["Ga", 0.1686, 0.8309, 0.5984], ["Ga", 0.9984, 0.9971, 0.5954], ["Ga", 0.1645, 0.3304, 0.5958], ["Ga", 0.33, 0.6634, 0.5969], ["Ga", 0.3322, 0.1629, 0.5956], ["Ga", 0.4968, 0.4975, 0.5945], ["Ga", 0.6639, 0.8331, 0.5954], ["Ga", 0.4997, 0.0014, 0.5963], ["Ga", 0.6679, 0.3288, 0.5947], ["Ga", 0.8325, 0.6646, 0.5963], ["Ga", 0.8352, 0.1652, 0.5941], ["N", 0.1655, 0.6642, 0.5834], ["N", 0.3302, 0.9967, 0.5822], ["N", 0.1654, 0.1649, 0.5823], ["N", 0.3316, 0.498, 0.5826], ["N", 0.4962, 0.8308, 0.5834], ["N", 0.4995, 0.3314, 0.5826], ["N", 0.664, 0.6648, 0.5824], ["N", 0.8317, 0.9969, 0.5816], ["N", 0.6686, 0.1649, 0.5817], ["N", 0.8354, 0.4995, 0.583], ["N", 0.0011, 0.8297, 0.5832], ["N", 0.0019, 0.3353, 0.5821], ["Ga", 0.166, 0.6664, 0.5419], ["Ga", 0.3322, 0.9989, 0.5413], ["Ga", 0.1665, 0.1666, 0.541], ["Ga", 0.3328, 0.5, 0.541], ["Ga", 0.4991, 0.833, 0.5415], ["Ga", 0.4997, 0.3328, 0.5409], ["Ga", 0.6668, 0.6667, 0.541], ["Ga", 0.8334, 0.9997, 0.5406], ["Ga", 0.6668, 0.1662, 0.5407], ["Ga", 0.8348, 0.5005, 0.5415], ["Ga", 0.0009, 0.8327, 0.5416], ["Ga", 0.0007, 0.3348, 0.5411], ["N", 0.0, 0.5, 0.5275], ["N", 0.1667, 0.8333, 0.5275], ["N", 0.0, 0.0, 0.5275], ["N", 0.1667, 0.3333, 0.5275], ["N", 0.3333, 0.6667, 0.5275], ["N", 0.3333, 0.1667, 0.5275], ["N", 0.5, 0.5, 0.5275], ["N", 0.6667, 0.8333, 0.5275], ["N", 0.5, 0.0, 0.5275], ["N", 0.6667, 0.3333, 0.5275], ["N", 0.8333, 0.6667, 0.5275], ["N", 0.8333, 0.1667, 0.5275], ["Ga", 0.0, 0.5, 0.4859], ["Ga", 0.1667, 0.8333, 0.4859], ["Ga", 0.0, 0.0, 0.4859], ["Ga", 0.1667, 0.3333, 0.4859], ["Ga", 0.3333, 0.6667, 0.4859], ["Ga", 0.3333, 0.1667, 0.4859], ["Ga", 0.5, 0.5, 0.4859], ["Ga", 0.6667, 0.8333, 0.4859], ["Ga", 0.5, 0.0, 0.4859], ["Ga", 0.6667, 0.3333, 0.4859], ["Ga", 0.8333, 0.6667, 0.4859], ["Ga", 0.8333, 0.1667, 0.4859], ["N", 0.1667, 0.6667, 0.4723], ["N", 0.3333, 1.0, 0.4723], ["N", 0.1667, 0.1667, 0.4723], ["N", 0.3333, 0.5, 0.4723], ["N", 0.5, 0.8333, 0.4723], ["N", 0.5, 0.3333, 0.4723], ["N", 0.6667, 0.6667, 0.4723], ["N", 0.8333, 1.0, 0.4723], ["N", 0.6667, 0.1667, 0.4723], ["N", 0.8333, 0.5, 0.4723], ["N", 0.0, 0.8333, 0.4723], ["N", 1.0, 0.3333, 0.4723], ["Ga", 0.1667, 0.6667, 0.4307], ["Ga", 0.3333, 1.0, 0.4307], ["Ga", 0.1667, 0.1667, 0.4307], ["Ga", 0.3333, 0.5, 0.4307], ["Ga", 0.5, 0.8333, 0.4307], ["Ga", 0.5, 0.3333, 0.4307], ["Ga", 0.6667, 0.6667, 0.4307], ["Ga", 0.8333, 1.0, 0.4307], ["Ga", 0.6667, 0.1667, 0.4307], ["Ga", 0.8333, 0.5, 0.4307], ["Ga", 0.0, 0.8333, 0.4307], ["Ga", 1.0, 0.3333, 0.4307], ["N", 0.0, 0.5, 0.4171], ["N", 0.1667, 0.8333, 0.4171], ["N", 0.0, 0.0, 0.4171], ["N", 0.1667, 0.3333, 0.4171], ["N", 0.3333, 0.6667, 0.4171], ["N", 0.3333, 0.1667, 0.4171], ["N", 0.5, 0.5, 0.4171], ["N", 0.6667, 0.8333, 0.4171], ["N", 0.5, 0.0, 0.4171], ["N", 0.6667, 0.3333, 0.4171], ["N", 0.8333, 0.6667, 0.4171], ["N", 0.8333, 0.1667, 0.4171], ["Ga", 0.0, 0.5, 0.3755], ["Ga", 0.1667, 0.8333, 0.3755], ["Ga", 0.0, 0.0, 0.3755], ["Ga", 0.1667, 0.3333, 0.3755], ["Ga", 0.3333, 0.6667, 0.3755], ["Ga", 0.3333, 0.1667, 0.3755], ["Ga", 0.5, 0.5, 0.3755], ["Ga", 0.6667, 0.8333, 0.3755], ["Ga", 0.5, 0.0, 0.3755], ["Ga", 0.6667, 0.3333, 0.3755], ["Ga", 0.8333, 0.6667, 0.3755], ["Ga", 0.8333, 0.1667, 0.3755], ["N", 0.1667, 0.6667, 0.3619], ["N", 0.3333, 1.0, 0.3619], ["N", 0.1667, 0.1667, 0.3619], ["N", 0.3333, 0.5, 0.3619], ["N", 0.5, 0.8333, 0.3619], ["N", 0.5, 0.3333, 0.3619], ["N", 0.6667, 0.6667, 0.3619], ["N", 0.8333, 1.0, 0.3619], ["N", 0.6667, 0.1667, 0.3619], ["N", 0.8333, 0.5, 0.3619], ["N", 0.0, 0.8333, 0.3619], ["N", 1.0, 0.3333, 0.3619], ["H", 0.3333, 1.0, 0.3402], ["H", 0.1667, 0.1667, 0.3402], ["H", 0.3333, 0.5, 0.3402], ["H", 0.5, 0.8333, 0.3402], ["H", 0.6667, 0.6667, 0.3402], ["H", 0.6667, 0.1667, 0.3402], ["H", 0.8333, 0.5, 0.3402], ["H", 0.0, 0.8333, 0.3402], ["H", 1.0, 0.3333, 0.3402], ["Ga", 0.9973, 0.4984, 0.0006], ["Ga", 0.1687, 0.8405, 0.9971], ["Ga", 0.0039, 0.0068, 0.0002], ["Ga", 0.1665, 0.3366, 1.0], ["Ga", 0.3358, 0.67, 0.0021], ["Ga", 0.3348, 0.1699, 0.0022], ["Ga", 0.4944, 0.4978, 0.0001], ["Ga", 0.6685, 0.8326, 0.0015], ["Ga", 0.5011, 0.9995, 0.999], ["Ga", 0.6635, 0.3347, 1.0], ["Ga", 0.8349, 0.6652, 0.9992], ["Ga", 0.8344, 0.1673, 0.0022], ["N", 0.1658, 0.6711, 0.0117], ["N", 0.3354, 0.0002, 0.0132], ["N", 0.1686, 0.173, 0.0146], ["N", 0.3316, 0.5014, 0.0145], ["N", 0.503, 0.8359, 0.0145], ["N", 0.5007, 0.3369, 0.0147], ["N", 0.6662, 0.6632, 0.0127], ["N", 0.8349, 0.9994, 0.0142], ["N", 0.6657, 0.1678, 0.013], ["N", 0.8321, 0.4991, 0.0143], ["N", 0.0007, 0.8356, 0.0123], ["N", 0.0018, 0.3355, 0.0146], ["Ga", 0.1661, 0.6678, 0.0544], ["Ga", 0.3336, 0.9993, 0.0548], ["Ga", 0.1668, 0.1681, 0.0555], ["Ga", 0.3329, 0.4995, 0.0555], ["Ga", 0.5007, 0.8344, 0.0556], ["Ga", 0.5005, 0.3342, 0.0556], ["Ga", 0.6667, 0.6655, 0.0547], ["Ga", 0.834, 0.9998, 0.0555], ["Ga", 0.6659, 0.1669, 0.0548], ["Ga", 0.8328, 0.4997, 0.0552], ["Ga", 0.0003, 0.8336, 0.0543], ["Ga", 0.001, 0.3341, 0.0556], ["N", 0.0, 0.5, 0.0688], ["N", 0.1667, 0.8333, 0.0688], ["N", 0.0, 0.0, 0.0688], ["N", 0.1667, 0.3333, 0.0688], ["N", 0.3333, 0.6667, 0.0688], ["N", 0.3333, 0.1667, 0.0688], ["N", 0.5, 0.5, 0.0688], ["N", 0.6667, 0.8333, 0.0688], ["N", 0.5, 0.0, 0.0688], ["N", 0.6667, 0.3333, 0.0688], ["N", 0.8333, 0.6667, 0.0688], ["N", 0.8333, 0.1667, 0.0688], ["Ga", 0.0, 0.5, 0.1104], ["Ga", 0.1667, 0.8333, 0.1104], ["Ga", 0.0, 0.0, 0.1104], ["Ga", 0.1667, 0.3333, 0.1104], ["Ga", 0.3333, 0.6667, 0.1104], ["Ga", 0.3333, 0.1667, 0.1104], ["Ga", 0.5, 0.5, 0.1104], ["Ga", 0.6667, 0.8333, 0.1104], ["Ga", 0.5, 0.0, 0.1104], ["Ga", 0.6667, 0.3333, 0.1104], ["Ga", 0.8333, 0.6667, 0.1104], ["Ga", 0.8333, 0.1667, 0.1104], ["N", 0.1667, 0.6667, 0.124], ["N", 0.3333, 1.0, 0.124], ["N", 0.1667, 0.1667, 0.124], ["N", 0.3333, 0.5, 0.124], ["N", 0.5, 0.8333, 0.124], ["N", 0.5, 0.3333, 0.124], ["N", 0.6667, 0.6667, 0.124], ["N", 0.8333, 1.0, 0.124], ["N", 0.6667, 0.1667, 0.124], ["N", 0.8333, 0.5, 0.124], ["N", 0.0, 0.8333, 0.124], ["N", 1.0, 0.3333, 0.124], ["Ga", 0.1667, 0.6667, 0.1656], ["Ga", 0.3333, 1.0, 0.1656], ["Ga", 0.1667, 0.1667, 0.1656], ["Ga", 0.3333, 0.5, 0.1656], ["Ga", 0.5, 0.8333, 0.1656], ["Ga", 0.5, 0.3333, 0.1656], ["Ga", 0.6667, 0.6667, 0.1656], ["Ga", 0.8333, 1.0, 0.1656], ["Ga", 0.6667, 0.1667, 0.1656], ["Ga", 0.8333, 0.5, 0.1656], ["Ga", 0.0, 0.8333, 0.1656], ["Ga", 1.0, 0.3333, 0.1656], ["N", 0.0, 0.5, 0.1792], ["N", 0.1667, 0.8333, 0.1792], ["N", 0.0, 0.0, 0.1792], ["N", 0.1667, 0.3333, 0.1792], ["N", 0.3333, 0.6667, 0.1792], ["N", 0.3333, 0.1667, 0.1792], ["N", 0.5, 0.5, 0.1792], ["N", 0.6667, 0.8333, 0.1792], ["N", 0.5, 0.0, 0.1792], ["N", 0.6667, 0.3333, 0.1792], ["N", 0.8333, 0.6667, 0.1792], ["N", 0.8333, 0.1667, 0.1792], ["Ga", 0.0, 0.5, 0.2208], ["Ga", 0.1667, 0.8333, 0.2208], ["Ga", 0.0, 0.0, 0.2208], ["Ga", 0.1667, 0.3333, 0.2208], ["Ga", 0.3333, 0.6667, 0.2208], ["Ga", 0.3333, 0.1667, 0.2208], ["Ga", 0.5, 0.5, 0.2208], ["Ga", 0.6667, 0.8333, 0.2208], ["Ga", 0.5, 0.0, 0.2208], ["Ga", 0.6667, 0.3333, 0.2208], ["Ga", 0.8333, 0.6667, 0.2208], ["Ga", 0.8333, 0.1667, 0.2208], ["N", 0.1667, 0.6667, 0.2344], ["N", 0.3333, 1.0, 0.2344], ["N", 0.1667, 0.1667, 0.2344], ["N", 0.3333, 0.5, 0.2344], ["N", 0.5, 0.8333, 0.2344], ["N", 0.5, 0.3333, 0.2344], ["N", 0.6667, 0.6667, 0.2344], ["N", 0.8333, 1.0, 0.2344], ["N", 0.6667, 0.1667, 0.2344], ["N", 0.8333, 0.5, 0.2344], ["N", 0.0, 0.8333, 0.2344], ["N", 1.0, 0.3333, 0.2344], ["H", 0.3333, 1.0, 0.2561], ["H", 0.1667, 0.1667, 0.2561], ["H", 0.3333, 0.5, 0.2561], ["H", 0.5, 0.8333, 0.2561], ["H", 0.6667, 0.6667, 0.2561], ["H", 0.6667, 0.1667, 0.2561], ["H", 0.8333, 0.5, 0.2561], ["H", 0.0, 0.8333, 0.2561], ["H", 1.0, 0.3333, 0.2561], ["O", 0.1954, 0.7733, 0.8704], ["Nb", 0.984, 0.4012, 0.8128], ["Nb", 0.6682, 0.1706, 0.7053], ["O", 0.9582, 0.2609, 0.7789], ["Nb", 0.8662, 0.9581, 0.8967], ["O", 0.4172, 0.7662, 0.75], ["O", 0.1641, 0.3723, 0.9599], ["O", 0.6764, 0.8391, 0.6349], ["O", 0.484, 0.4858, 0.6361], ["O", 0.2103, 0.7857, 0.7655], ["O", 0.5135, 0.9765, 0.96], ["O", 0.1253, 0.883, 0.8109], ["O", 0.796, 0.1414, 0.8205], ["O", 0.8354, 0.3179, 0.9202], ["N", 0.8038, 0.6628, 0.637], ["O", 0.4556, 0.6334, 0.6877], ["Nb", 0.6565, 0.5805, 0.8229], ["N", 0.9078, 0.0018, 0.8594], ["Nb", 0.9672, 0.2861, 0.9358], ["O", 0.0355, 0.8839, 0.7413], ["O", 0.7058, 0.7745, 0.8928], ["O", 0.3615, 0.4885, 0.7961], ["O", 0.1967, 0.0214, 0.6825], ["Nb", 0.7549, 0.4907, 0.875], ["Nb", 0.3397, 0.5017, 0.6609], ["O", 0.0119, 0.6943, 0.6881], ["O", 0.7205, 0.3342, 0.8612], ["Hf", 0.1355, 0.0017, 0.7756], ["Hf", 0.4261, 0.9202, 0.776], ["O", 0.963, 0.4649, 0.9621], ["O", 0.1955, 0.4461, 0.7447], ["Hf", 0.4663, 0.3279, 0.9345], ["O", 0.3734, 0.0781, 0.8361], ["O", 0.7035, 0.9895, 0.9134], ["Nb", 0.9357, 0.0974, 0.8245], ["O", 0.8458, 0.6349, 0.9607], ["Hf", 0.3539, 0.6302, 0.8205], ["O", 0.6509, 0.9821, 0.7685], ["Nb", 0.319, 0.5259, 0.9376], ["O", 0.3147, 0.1495, 0.6346], ["Hf", 0.1854, 0.3301, 0.782], ["N", 0.7193, 0.2512, 0.7423], ["O", 0.0868, 0.2893, 0.8248], ["O", 0.6703, 0.8266, 0.9622], ["Nb", 0.6536, 0.4802, 0.6515], ["O", 0.8625, 0.1664, 0.9642], ["Nb", 0.0993, 0.5876, 0.8839], ["O", 0.84, 0.8378, 0.6923], ["Nb", 0.8275, 0.4864, 0.9387], ["O", 0.0277, 0.1888, 0.6854], ["O", 0.5879, 0.5111, 0.8679], ["Nb", 0.7433, 0.1641, 0.7773], ["O", 0.2188, 0.6637, 0.7118], ["O", 0.2513, 0.1951, 0.7964], ["O", 0.1696, 0.3254, 0.6358], ["O", 0.6593, 0.4364, 0.9137], ["Hf", 0.4403, 0.7841, 0.7086], ["O", 0.8255, 0.3927, 0.795], ["N", 0.1446, 0.5356, 0.7961], ["O", 0.4472, 0.4705, 0.9613], ["Nb", 0.2603, 0.8932, 0.8354], ["Hf", 0.5106, 0.6295, 0.8792], ["O", 0.5678, 0.1253, 0.7944], ["Hf", 0.4487, 0.2206, 0.7972], ["O", 0.318, 0.6276, 0.6364], ["O", 0.3134, 0.1604, 0.9137], ["O", 0.9667, 0.0066, 0.795], ["O", 0.4039, 0.4608, 0.9102], ["Nb", 0.8267, 0.8378, 0.652], ["O", 0.7386, 0.6053, 0.7879], ["O", 0.9706, 0.5428, 0.7467], ["O", 0.8695, 0.1842, 0.6324], ["Nb", 0.9278, 0.7571, 0.7142], ["O", 0.6458, 0.3485, 0.961], ["O", 0.9783, 0.1628, 0.9114], ["O", 0.1818, 0.8831, 0.958], ["O", 0.3371, 0.0447, 0.7699], ["O", 0.8359, 0.2869, 0.6849], ["Hf", 0.1553, 0.67, 0.6672], ["O", 0.1566, 0.1894, 0.7473], ["O", 0.1519, 0.4965, 0.9145], ["O", 0.5088, 0.156, 0.6895], ["Hf", 0.3629, 0.0181, 0.6612], ["O", 0.3186, 0.5915, 0.8612], ["Hf", 0.1558, 0.1374, 0.6594], ["O", 0.6637, 0.4681, 0.6878], ["O", 0.0168, 0.4779, 0.8525], ["O", 0.0168, 0.9326, 0.9109], ["O", 0.5508, 0.3445, 0.7652], ["O", 0.8216, 0.6202, 0.8429], ["Nb", 0.1681, 0.0227, 0.9381], ["O", 0.3086, 0.3334, 0.6842], ["O", 0.498, 0.0307, 0.6333], ["O", 0.612, 0.9808, 0.7075], ["Nb", 0.9778, 0.3219, 0.6576], ["O", 0.1907, 0.822, 0.6375], ["N", 0.0149, 0.4925, 0.6396], ["Nb", 0.1563, 0.6137, 0.7508], ["O", 0.67, 0.3409, 0.6339], ["O", 0.1653, 0.4653, 0.6804], ["Hf", 0.751, 0.4642, 0.7608], ["O", 0.365, 0.6736, 0.9633], ["O", 0.4441, 0.7099, 0.9139], ["Hf", 0.1688, 0.3053, 0.7146], ["O", 0.3409, 0.1795, 0.9639], ["N", 0.369, 0.8267, 0.8149], ["O", 0.3522, 0.8449, 0.6787], ["N", 0.988, 0.9831, 0.6356], ["O", 0.5446, 0.3936, 0.821], ["N", 0.9376, 0.5756, 0.9014], ["Nb", 0.5702, 0.8734, 0.9381], ["O", 0.5583, 0.6844, 0.8342], ["O", 0.7828, 0.6164, 0.7324], ["O", 0.0527, 0.0502, 0.9626]]}, "definitions": "The barrier for holes is the channel's valence edge less the insulator's, and that for electrons is the insulator's conduction edge less the channel's. By our own rule, the glass's valence edge passes over one filled level for every 20 anions, which in oxides usually puts it 0.2 to 0.7 eV under the highest, and with nitrogen can put it further. Its conduction edge passes over up to as many empty levels that are spread over fewer than ten atoms.", "run_times": ["r²SCAN and HSE06 on the channel's crystal (4 atoms): 11 s on 16 vCPUs (Intel Xeon).", "melt, quench and vibrations of the glass with PET-MAD, 6 runs (102 atoms): 1,365 to 2,168 s each on 4 vCPUs (AMD EPYC, Intel Xeon).", "r²SCAN relaxation of the glass in the DFT code, 6 runs (102 atoms): 364 to 1,121 s each on 16 vCPUs (AMD EPYC, Intel Xeon).", "levels of the glass in the DFT code, once with HSE06 and twice with dielectric-dependent PBE0, 6 runs (102 atoms): 673 to 873 s each on 16 vCPUs (Intel Xeon).", "melt and quench of the insulator on the channel with PET-MAD, 10 runs (282 atoms): 550 to 1,756 s each on 16 vCPUs (AMD EPYC, Intel Xeon).", "r²SCAN relaxation of the stack in the DFT code, 10 runs (372 atoms): 500 to 2,485 s each on 16 vCPUs (AMD EPYC, Intel Xeon)."]}